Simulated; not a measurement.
{"formula": "CaCu2GaSi", "space_group": "Imm2", "property": "electric field gradients and quadrupole couplings", "method": {"name": "r²SCAN", "program": "dft", "known_error": "In our tests on 74 crystals, 83 quadrupole couplings of various elements lay typically 10% from the measured ones, and within 25% four times in five, though small ones can be far off."}, "notes": ["The gradients are for atoms at rest. Vzz is the tensor's principal value of largest size. A coupling is the size of eQVzz/h, for the isotope's tabulated quadrupole moment Q (Stone, IAEA, INDC(NDS)-0833, 2021). A site's number counts its element's sites in the structure's order."], "caution": "Some of these results are doubtful; see the notes after them.", "structure": {"cell": {"a": 4.001, "b": 4.068, "c": 10.328}, "sites": [["Ca", "2a", 0, 0, 0], ["Cu", "2a", 0, 0, 0.3896], ["Cu", "2b", 0, 0.5, 0.7381], ["Ga", "2b", 0, 0.5, 0.2573], ["Si", "2a", 0, 0, 0.6141]], "relaxed_in": "r²SCAN", "starting_structure": "a calculated one from the Alexandria database"}, "values": {"sites": {"Ca": {"Vzz_1e21_V_per_m2": 1.48, "asymmetry": 0.33, "isotope": "43Ca", "quadrupole_coupling_size_MHz": 1.46, "highest_NQR_line_MHz": 0.31}, "Cu1": {"Vzz_1e21_V_per_m2": -2.06, "asymmetry": 0.83, "Vzz_axis": "along c (towards a neighbouring Si)", "isotope": "63Cu", "quadrupole_coupling_size_MHz": 10.9, "highest_NQR_line_MHz": 6.07}, "Cu2": {"Vzz_1e21_V_per_m2": 1.14, "asymmetry": 0.46, "Vzz_axis": "along a", "isotope": "63Cu", "quadrupole_coupling_size_MHz": 6.06, "highest_NQR_line_MHz": 3.14}, "Ga": {"Vzz_1e21_V_per_m2": -2.31, "asymmetry": 0.32, "isotope": "69Ga", "quadrupole_coupling_size_MHz": 9.55, "highest_NQR_line_MHz": 4.86}, "Si": {"Vzz_1e21_V_per_m2": -1.06, "asymmetry": 0.03}}}, "ground_state": {"method": "r²SCAN", "program": "dft", "energy_above_hull_meV_per_atom": 60, "magnetic_order": "none"}, "notes_on_the_results": {"notes": ["By Löwdin's projections, Cu1's d orbitals hold 9.73 electrons, and dxy + dx²−y² − (dxz + dyz)/2 − dz² is +0.04, with z along the axis of Vzz; Cu2's d orbitals hold 9.72 electrons, and dxy + dx²−y² − (dxz + dyz)/2 − dz² is −0.03, with z along the axis of Vzz. These counts move charge from anions to cations, so they compare only between sites with like neighbours, and to about 0.03 electron. A positive imbalance makes Vzz more positive, but uneven p orbitals, which aren't counted, often outweigh it.", "At Ca, Ga and Si, a coarser mesh of k-points may change the gradient by up to a quarter, or by 0.04 × 10²¹ V/m² where it is small.", "Where the asymmetry is near 1, Vzz's sign and axis say little."]}, "run_times": {"this_property": ["r²SCAN single point with electric field gradients (5 atoms, 4,800 k-points): 27 s on 16 vCPUs (AMD EPYC).", "r²SCAN single point with electric field gradients (5 atoms, 2,304 k-points): 39 s on 4 vCPUs (AMD EPYC).", "r²SCAN single point (5 atoms, 1,125 k-points): 29 s on 4 vCPUs (AMD EPYC).", "Together these used 12 vCPU-minutes."]}}